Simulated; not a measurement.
{"about": "The threshold displacement energy is the least kinetic energy that one atom of a crystal has to be given for a defect to be left behind. It decides which ions and electrons damage the crystal in plasma etching, ion implantation and electron microscopy, and it depends strongly on the direction of the kick.", "case": "O, bonded to 6 Mg, in MgO (rock salt structure), kicked in one direction (about 3° off [1 1 0], 44° from pointing at a bonded neighbour)", "series": ["Displacing O, bonded to 6 Mg, in MgO (rock salt structure), as the kick's direction (indexed in cubic axes) changes", "Displacing an atom X, bonded to 6 A, in crystals AX of the rock salt structure, with the kick's direction fixed (about 3° off [1 1 0], 44° from pointing at a bonded neighbour), as the crystal changes"], "method": "Born–Oppenheimer molecular dynamics in r²SCAN, in VASP (plane waves to 400 eV, the PAW files Mg, O_GW_new, the Γ point alone, no spin, and Gaussian smearing of 0.1 eV), in a cell of 184 atoms at the lattice constants of r²SCAN. One atom of the relaxed crystal is given the kick, and our own velocity Verlet integrator moves the atoms on VASP's forces. Friction on the half of the atoms that lie farthest from the kick stands in for the rest of the crystal. A trajectory ends once every atom is back on a site of its own element, though not necessarily its first one, or once the damage has stopped changing. What is left is then relaxed, and counts as damage if an atom is still out of place and the cell lies over 0.5 eV above the perfect one. The kick is raised in strides of 20%, or more while no atom gets far, and the first stride that leaves damage is halved. Where an atom first went over 1.8 bonds and came back, at under two thirds of the threshold, the kicks 9.5% on either side are tried too.", "limits": "The nuclei are classical and start at rest, with no thermal or zero-point motion, which would blur the threshold. The electrons stay in their lowest state without spin, so excited states and doping play no part. The cell as a whole is neutral, though a vacancy and an interstitial in it can take opposite charges. Damage counts as lasting if it's still there at the end, however small the barrier to its healing, so much of it may not survive at room temperature. A stronger kick doesn't always leave more damage, and a narrow window of damage can be missed between the kicks that were tried, or below them.", "tests_of_the_method": "The cell's size, the friction and the rules for ending a trajectory were tested without DFT, on 180 thresholds in eight classical models of Si, diamond, SiC, GaN, CdTe, quartz and MgO, against longer runs in cells of about 4,000 atoms with no friction, and with the damage relaxed in both. Of the thresholds for any damage, 60% were the same and 86% within 20%, but 8% differed by over a factor of 1.5, and those for a vacancy and an interstitial did about as well. In the same models a search in steps of 9.5% found a lower window of damage in a tenth of the cases, a median 30% lower. The PAW files' errors at short range are from two free atoms' energy in r²SCAN, in VASP at 400 eV, less that with all electrons, in PySCF. Of 24 relaxed vacancy–interstitial pairs that were drawn at random (in Al2O3, AlN, GaAs, Ge, MgO, Si3N4, SiC, SiGe, SiO2), and run for 0.5 ps at about 250 K, 24 lasted. ", "lab_check": "In oxides this method missed its check against measurements. It sets r²SCAN's least threshold for a vacancy and an interstitial, over 10 to 16 directions, against one study's least threshold for each atom, as measured by irradiation with electrons: Al in Al2O3, 16.4 against 18 eV (−9%, Radiation Effects 74, 181 (1983)); O in Al2O3, 21.6 against 76 eV (−72%, Radiation Effects 74, 181 (1983)); O in MgO, 19.7 against 49 eV (−60%, J. Chem. Phys. 90, 807 (1989)). Other measurements for O in Al2O3 run from 40 to 90 eV. The median error is 60%, against a pass mark of 25%. Of the 3 pairs whose measured values differ by a factor of 1.5 or more, 3 are in the right order, against a mark of 80%, and the error in their log ratios is 81% of those ratios' size, against a mark of 50%. That is 3 of the 6 atoms that were planned, and the rest were left out for their cost and their little use in chips. Our damage may be among any element and has to last only a picosecond or less, whereas a measurement is put down to one element, and sees only defects that last far longer. The cause of the miss isn't known. These lowest pairs were each run for 0.5 ps at about 280 K and at 890 K. That of O in Al2O3 healed in one of its two runs, but the next lowest, at 23.7 eV, lasted, as did the other two.", "crystal_in_r²SCAN": {"name": "MgO (rock salt structure)", "axes_in_which_directions_are_indexed_Å": {"a": [4.195, 0.0, 0.0], "b": [0.0, 4.195, 0.0], "c": [0.0, 0.0, 4.195]}, "volume_per_atom_Å³": 9.23, "masses_Da": {"Mg": 24.3, "O": 16.0}, "shortest_distance_between_the_supercell's_images_Å": 12.9, "the_struck_atom's_bonds_Å": {"Mg": [2.1, 2.1, 2.1, 2.1, 2.1, 2.1]}, "the_struck_atom's_Bader_charge": -1.66, "mean_Bader_charges": {"Mg": 1.66, "O": -1.66}}, "direction": {"name": "about 3° off [1 1 0], 44° from pointing at a bonded neighbour", "unit_vector": [0.715, 0.697, -0.051], "atoms_near_its_line": [{"element": "Mg", "ahead_Å": 0.11, "aside_Å": 2.09}, {"element": "Mg", "ahead_Å": 1.46, "aside_Å": 1.5}, {"element": "Mg", "ahead_Å": 1.5, "aside_Å": 1.47}, {"element": "O", "ahead_Å": 2.96, "aside_Å": 0.16}, {"element": "Mg", "ahead_Å": 3.07, "aside_Å": 1.94}, {"element": "Mg", "ahead_Å": 4.42, "aside_Å": 1.56}, {"element": "Mg", "ahead_Å": 4.46, "aside_Å": 1.44}]}, "threshold_displacement_energy_in_r²SCAN": {"for_any_lasting_damage": {"eV": 19.7, "between_eV": [18.8, 20.6]}, "for_a_vacancy_and_an_interstitial": {"eV": 19.7, "between_eV": [18.8, 20.6]}, "about": "Each is the middle of the two kicks that it lies between. The second needs an empty site: one that is left over when as many sites as possible are each given an atom of their own, within 0.8 of their shortest bond, or 0.65 for an atom of another element that has a nearer site. The second is usually sought up to three times the first, or 153 eV. The first also counts switched bonds and swapped atoms, if they cost over 0.5 eV. Either counts damage among any of the crystal's elements, and not only the struck one."}, "kicks_tried_in_r²SCAN": [{"kick_eV": 11.9, "outcome": "no damage: the crystal healed", "farthest_move_of_the_struck_atom_Å": 1.35, "most_kinetic_energy_of_another_atom_eV": 1.6, "fs": 50, "steps": 25, "drift_in_energy_as_percent_of_the_kick": 1.0}, {"kick_eV": 17.2, "outcome": "no damage: the crystal healed", "farthest_move_of_the_struck_atom_Å": 1.88, "most_kinetic_energy_of_another_atom_eV": 2.9, "fs": 93, "steps": 47, "drift_in_energy_as_percent_of_the_kick": 1.8}, {"kick_eV": 18.8, "outcome": "no damage: the crystal healed", "farthest_move_of_the_struck_atom_Å": 2.23, "most_kinetic_energy_of_another_atom_eV": 3.1, "fs": 106, "steps": 51, "drift_in_energy_as_percent_of_the_kick": 1.8}, {"kick_eV": 20.6, "outcome": "damage (empty sites: 1 O; atoms between sites or sharing one: 2 O)", "farthest_move_of_the_struck_atom_Å": 2.98, "most_kinetic_energy_of_another_atom_eV": 3.2, "stored_energy_eV": 10.06, "fs": 295, "steps": 99, "drift_in_energy_as_percent_of_the_kick": 2.8}], "course_of_the_weakest_damaging_kick_in_r²SCAN": {"kick_eV": 20.6, "columns": ["fs", "the struck atom's distance from its site, Å", "its kinetic energy, eV", "the cell's potential energy, eV"], "rows": [[2.87, 0.45, 19.25, 1.36], [3.61, 0.56, 18.43, 2.18], [5.95, 0.89, 14.7, 5.78], [8.65, 1.22, 9.82, 9.83], [13.38, 1.65, 4.83, 11.48], [18.23, 1.97, 2.79, 11.47], [27.66, 2.4, 1.14, 14.64], [43.52, 2.82, 0.41, 16.04], [62.27, 2.87, 0.12, 15.86], [92.27, 2.62, 0.24, 14.76], [139.59, 2.79, 0.07, 14.82], [208.84, 2.86, 0.08, 13.37]], "highest_potential_energy": {"eV": 16.39, "as_percent_of_the_kick": 80, "fs": 54.8, "the_struck_atom's_distance_from_its_site_Å": 2.92}, "most_kinetic_energy_of_another_atom": {"element": "O", "eV": 3.21, "fs": 22.0}, "closest_approaches_Å": {"Mg–Mg": 2.41, "Mg–O": 1.54, "O–O": 1.27}, "error_of_the_PAW_files_for_two_free_atoms_that_close_as_percent_of_the_kick": {"Mg–O": 0.6, "O–O": 0.3}}, "what_it_leaves_in_r²SCAN": {"kick_eV": 20.6, "the_struck_atom_ends": "on another site of its own element, 2.9 Å from its start", "empty_sites": [{"element": "O", "from_the_struck_atom's_site_Å": 0.0}], "atoms_out_of_place": 2, "those_atoms": [{"atom": "another O (number 45)", "moved_Å": 2.42, "nearest_site": "O", "from_that_site_Å": 0.71, "from_the_nearest_empty_site_or_its_periodic_image_Å": 5.37, "shares_that_site_with_number": 47, "neighbours_Å": [["O", 1.42], ["Mg", 1.92], ["Mg", 1.92], ["Mg", 1.92]]}, {"atom": "another O (number 47)", "moved_Å": 0.71, "nearest_site": "O", "from_that_site_Å": 0.71, "from_the_nearest_empty_site_or_its_periodic_image_Å": 6.52, "shares_that_site_with_number": 45, "neighbours_Å": [["O", 1.42], ["Mg", 1.92], ["Mg", 1.92], ["Mg", 1.92]]}], "atoms_that_took_a_like_atom's_site": 1, "stored_energy_eV": 10.06, "stored_as_percent_of_the_kick": 49}, "energies_by_method": {"about": "Single points in VASP, without spin, on the r²SCAN structures from the kick of 20.6 eV, each less the perfect cell's energy in the same method. They show how far the methods agree on the energies behind the threshold, and aren't thresholds themselves.", "potential_energy_of_its_highest_frame": {"r²SCAN": {"eV": 16.39}, "PBEsol": {"eV": 15.3, "percent_over_r²SCAN": -6.6}, "RPBE": {"eV": 16.05, "percent_over_r²SCAN": -2.1}, "HSE06": {"eV": 16.06, "percent_over_r²SCAN": -2.0}, "with_other_settings": {"r²SCAN on four k-points": {"eV": 16.41, "percent_over_r²SCAN": 0.1}, "r²SCAN at 900 eV, with the PAW files Mg_pv, O_h_GW": {"eV": 16.6, "percent_over_r²SCAN": 1.3}}, "the_methods_agree_on_its_sign": true}, "energy_stored_in_the_relaxed_damage": {"r²SCAN": {"eV": 10.06}, "PBEsol": {"eV": 9.32, "percent_over_r²SCAN": -7.3}, "RPBE": {"eV": 9.8, "percent_over_r²SCAN": -2.6}, "HSE06": {"eV": 9.68, "percent_over_r²SCAN": -3.7}, "with_other_settings": {"r²SCAN on four k-points": {"eV": 10.09, "percent_over_r²SCAN": 0.3}, "r²SCAN at 900 eV, with the PAW files Mg_pv, O_h_GW": {"eV": 10.17, "percent_over_r²SCAN": 1.1}}, "the_methods_agree_on_its_sign": true}, "spin": "In r²SCAN, a start from parallel moments on the atoms around the damage finds no lower state with spin."}, "projectiles_from_r²SCAN's_threshold_for_any_damage": {"about": "The least energy with which each could hand a free atom of this element 19.7 eV, in one head-on collision. These aren't a real ion's thresholds: it loses energy on its way in and pushes on several atoms at once, but in a compound can hand on more by way of another element's atom.", "ions_eV": {"H": 88.3, "He": 30.8, "B": 20.5, "F": 19.8, "Ar": 24.1, "As": 34.0, "Xe": 50.9}, "electron_keV": 128.0}, "repeats": [{"method": "r²SCAN on four k-points", "about": "Its search began at the main one's two deciding kicks, and has the same steps of 9.5%, so a smaller change may not show. Even two runs of one kick with the same settings can end differently, as tiny differences grow, so a change needn't come from what was altered.", "threshold_for_any_lasting_damage_eV": 19.7, "percent_over_the_main_one": 0, "kicks_that_left_no_damage_eV": [18.8], "kicks_that_left_damage_eV": [20.6]}], "further_tests": ["In one r²SCAN trajectory at about 900 K, the relaxed damage from the kick of 20.6 eV was still there after 0.5 ps.", "In one r²SCAN trajectory at about 270 K, the relaxed damage from the kick of 20.6 eV was still there after 0.5 ps."], "structures": {"about": "Lengths are in Å, positions are Cartesian, and atoms are counted from 0.", "primitive_cell": {"symbols": ["Mg", "O"], "cell": [[0.0, 2.0975, 2.0975], [2.0975, 0.0, 2.0975], [2.0975, 2.0975, 0.0]], "positions": [[0.0, 0.0, 0.0], [2.0975, 2.0975, 2.0975]]}, "struck_atom_of_the_primitive_cell": 1, "supercell_in_primitive_vectors": [[5, -2, -3], [3, 3, -2], [4, -2, 2]], "struck_atom_of_the_supercell": {"number": 1, "starts_at": [2.098, 2.098, 2.098]}, "supercell_after_the_kick_of_20.6_eV": {"symbols": ["Mg", "O", "Mg", "O", "Mg", "O", "Mg", "O", "Mg", "O", "Mg", "O", "Mg", "O", "Mg", "O", "Mg", "O", "Mg", "O", "Mg", "O", "Mg", "O", "Mg", "O", "Mg", "O", "Mg", "O", "Mg", "O", "Mg", "O", "Mg", "O", "Mg", "O", "Mg", "O", "Mg", "O", "Mg", "O", "Mg", "O", "Mg", "O", "Mg", "O", "Mg", "O", "Mg", "O", "Mg", "O", "Mg", "O", "Mg", "O", "Mg", "O", "Mg", "O", "Mg", "O", "Mg", "O", "Mg", "O", "Mg", "O", "Mg", "O", "Mg", "O", "Mg", "O", "Mg", "O", "Mg", "O", "Mg", "O", "Mg", "O", "Mg", "O", "Mg", "O", "Mg", "O", "Mg", "O", "Mg", "O", "Mg", "O", "Mg", "O", "Mg", "O", "Mg", "O", "Mg", "O", "Mg", "O", "Mg", "O", "Mg", "O", "Mg", "O", "Mg", "O", "Mg", "O", "Mg", "O", "Mg", "O", "Mg", "O", "Mg", "O", "Mg", "O", "Mg", "O", "Mg", "O", "Mg", "O", "Mg", "O", "Mg", "O", "Mg", "O", "Mg", "O", "Mg", "O", "Mg", "O", "Mg", "O", "Mg", "O", "Mg", "O", "Mg", "O", "Mg", "O", "Mg", "O", "Mg", "O", "Mg", "O", "Mg", "O", "Mg", "O", "Mg", "O", "Mg", "O", "Mg", "O", "Mg", "O", "Mg", "O", "Mg", "O", "Mg", "O", "Mg", "O", "Mg", "O"], "cell": [[-10.4877, 4.1951, 6.2926], [2.0975, 2.0975, 12.5853], [0.0, 12.5853, 4.1951]], "positions": [[0.0, 0.0, 0.0], [4.11, 4.12, 2.09], [-0.02, 2.09, 2.1], [2.09, 4.21, 4.2], [-0.01, 6.29, 2.1], [2.1, 8.39, 4.19], [-2.07, 2.12, 4.21], [0.0, 4.2, 6.3], [0.0, 4.2, 4.2], [2.1, 6.3, 6.29], [0.01, 2.11, 6.3], [2.1, 4.2, 8.39], [-4.19, 4.2, 4.19], [-2.1, 6.29, 6.29], [-2.1, 6.29, 4.19], [0.0, 8.39, 6.29], [0.0, 8.39, 4.2], [2.1, 10.48, 6.29], [-2.09, 4.2, 6.3], [0.0, 6.29, 8.39], [0.0, 6.29, 6.29], [2.09, 8.39, 8.39], [0.0, 4.2, 8.39], [2.09, 6.29, 10.48], [-6.3, 4.19, 6.29], [-4.2, 6.25, 8.39], [-4.2, 6.27, 6.26], [-2.11, 8.4, 8.39], [-2.11, 8.39, 6.29], [0.04, 10.49, 8.39], [0.01, 10.48, 6.28], [2.11, 12.58, 8.4], [-4.19, 4.19, 8.4], [-2.1, 6.3, 10.49], [-2.09, 6.28, 8.39], [0.01, 8.39, 10.49], [0.01, 8.38, 8.39], [2.1, 10.49, 10.5], [-2.1, 4.2, 10.49], [0.0, 6.29, 12.58], [0.0, 6.29, 10.49], [2.09, 8.39, 12.58], [0.0, 4.19, 12.58], [2.08, 6.3, 14.68], [-8.4, 6.28, 6.27], [-4.61, 10.08, 7.98], [-6.31, 8.37, 6.28], [-3.78, 10.89, 8.8], [-4.21, 10.47, 6.14], [-2.02, 12.66, 8.4], [-2.1, 12.58, 6.31], [0.02, 14.71, 8.4], [-8.39, 4.18, 8.39], [-6.28, 6.29, 10.5], [-6.31, 6.26, 8.38], [-4.19, 8.4, 10.48], [-4.21, 8.24, 8.37], [-2.01, 10.5, 10.57], [-1.95, 10.5, 8.4], [0.02, 12.6, 10.5], [0.03, 12.62, 8.4], [2.11, 14.69, 10.49], [-6.29, 4.2, 10.49], [-4.19, 6.29, 12.59], [-4.19, 6.28, 10.5], [-2.1, 8.39, 12.59], [-2.09, 8.41, 10.49], [0.02, 10.49, 12.61], [0.03, 10.5, 10.52], [2.1, 12.59, 12.59], [-4.2, 4.19, 12.59], [-2.1, 6.29, 14.68], [-2.1, 6.29, 12.58], [0.0, 8.39, 14.68], [0.0, 8.39, 12.59], [2.1, 10.49, 14.69], [-2.1, 4.2, 14.67], [0.0, 6.3, 16.78], [0.0, 6.29, 14.68], [2.1, 8.39, 16.78], [-8.42, 8.37, 8.38], [-6.28, 10.49, 10.48], [-6.44, 10.47, 8.37], [-4.19, 12.67, 10.57], [-4.18, 12.73, 8.41], [-2.09, 14.7, 10.5], [-8.39, 6.3, 10.51], [-6.29, 8.39, 12.58], [-6.3, 8.39, 10.47], [-4.19, 10.49, 12.62], [-4.18, 10.5, 10.64], [-2.08, 12.6, 12.61], [-2.08, 12.6, 10.5], [0.01, 14.69, 12.59], [-6.29, 6.29, 12.59], [-4.2, 8.38, 14.68], [-4.19, 8.38, 12.6], [-2.09, 10.48, 14.68], [-2.07, 10.49, 12.61], [0.01, 12.59, 14.69], [0.01, 12.59, 12.59], [2.1, 14.68, 14.68], [-4.2, 6.29, 14.68], [-2.1, 8.37, 16.75], [-2.1, 8.38, 14.68], [0.0, 10.49, 16.77], [0.01, 10.49, 14.69], [2.1, 12.58, 16.78], [-8.4, 12.6, 8.39], [-6.3, 14.69, 10.49], [-6.3, 14.69, 8.39], [-4.19, 16.78, 10.49], [-8.4, 10.49, 10.5], [-6.3, 12.58, 12.59], [-6.27, 12.59, 10.49], [-4.19, 14.7, 12.61], [-4.19, 14.71, 10.52], [-2.09, 16.78, 12.59], [-8.39, 8.39, 12.59], [-6.3, 10.48, 14.68], [-6.3, 10.49, 12.6], [-4.2, 12.59, 14.68], [-4.19, 12.62, 12.61], [-2.1, 14.69, 14.69], [-2.09, 14.69, 12.59], [0.0, 16.78, 14.68], [-8.39, 6.29, 14.69], [-6.3, 8.38, 16.77], [-6.3, 8.39, 14.68], [-4.21, 10.47, 16.76], [-4.2, 10.48, 14.69], [-2.1, 12.58, 16.74], [-2.09, 12.59, 14.68], [-0.01, 14.68, 16.79], [0.0, 14.68, 14.68], [2.08, 16.77, 16.77], [-6.3, 6.29, 16.77], [-4.2, 8.37, 18.86], [-4.2, 8.38, 16.77], [-2.11, 10.41, 18.8], [-2.1, 10.46, 16.75], [-0.01, 12.58, 18.89], [0.01, 12.58, 16.77], [2.1, 14.67, 18.88], [-8.39, 14.68, 10.48], [-6.29, 16.77, 12.59], [-8.39, 12.59, 12.59], [-6.29, 14.68, 14.68], [-6.29, 14.68, 12.59], [-4.19, 16.78, 14.69], [-8.39, 10.49, 14.68], [-6.32, 12.58, 16.75], [-6.3, 12.59, 14.68], [-4.2, 14.69, 16.78], [-4.2, 14.69, 14.69], [-2.1, 16.78, 16.78], [-8.4, 8.39, 16.77], [-6.32, 10.48, 18.86], [-6.3, 10.48, 16.77], [-4.28, 12.57, 18.8], [-4.23, 12.58, 16.75], [-2.1, 14.67, 18.89], [-2.1, 14.69, 16.77], [0.0, 16.79, 18.88], [-8.38, 14.68, 14.69], [-6.29, 16.78, 16.78], [-8.4, 12.58, 16.77], [-6.3, 14.68, 18.88], [-6.3, 14.68, 16.78], [-4.19, 16.77, 18.88], [-8.4, 10.48, 18.87], [-6.34, 12.58, 20.97], [-6.32, 12.58, 18.84], [-4.19, 14.67, 20.98], [-4.2, 14.66, 18.88], [-2.1, 16.82, 20.98], [-8.38, 16.78, 16.79], [-6.29, 18.88, 18.88], [-8.39, 14.68, 18.89], [-6.29, 16.78, 20.97], [-6.29, 16.78, 18.88], [-4.2, 18.87, 20.97], [-8.39, 16.78, 20.98], [-6.3, 18.86, 23.06]]}}, "run_times": ["r²SCAN relaxation of the crystal's own cell in VASP (2 atoms): 17 s on 16 vCPUs (AMD EPYC).", "r²SCAN relaxation in VASP, 2 runs (184 atoms): 409 to 916 s each on 32 vCPUs (AMD EPYC, Intel Xeon).", "a leg of a r²SCAN trajectory in VASP, 10 runs (184 atoms): 1,349 to 7,634 s each on 32 vCPUs (AMD EPYC, Intel Xeon).", "r²SCAN relaxation after a trajectory, in VASP, 2 runs (184 atoms): 598 to 1,625 s each on 32 vCPUs (Intel Xeon).", "single points in VASP (r²SCAN, PBEsol, RPBE), 3 runs (184 atoms): 156 to 283 s each on 32 vCPUs (AMD EPYC).", "single point in VASP (r²SCAN), 7 runs (184 atoms): 149 to 697 s each on 32 vCPUs (AMD EPYC, Intel Xeon).", "single points in VASP (r²SCAN, HSE06), 3 runs (184 atoms): 754 to 985 s each on 32 vCPUs (AMD EPYC, Intel Xeon).", "r²SCAN single point in VASP, with Bader's charges by critic2 (184 atoms): 137 s on 32 vCPUs (AMD EPYC)."]}